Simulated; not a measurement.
{"formula": "La4SiAsS2", "space_group": "P2/m", "property": "optical response and colour of a metal", "method": {"name": "r²SCAN+rVV10", "program": "dft", "known_error": "In our tests on 21 metals, its reflectance near 633 nm missed the measured one by 4 percentage points in the median, but by 19 to 28 in copper, TiN and AuAl₂, and in an earlier test by 38 in VN."}, "notes": ["The spectrum is that of independent particles, without local fields or spin–orbit coupling. The free electrons' damping isn't calculated, but taken as 0.1 eV. The transitions between bands are smeared by 0.1 eV, and their lifetimes, which would smooth peaks and dips, are left out.", "A reflectance is a flat surface's at normal incidence, and the colour is that of its mirror reflection in daylight. They and ε are means over polarisations. The film is free-standing and has that mean ε, and the sunlight is AM1.5G. The sphere is far smaller than the wavelength, and a value for a range is a mean over photon energy. The dip is the lowest clear local minimum from 390 to 750 nm, and its place is only rough.", "r²SCAN+rVV10 misplaces the f levels of La, so the transitions from or to them are unreliable.", "The lowest plasmon is taken as the first energy at which ε₁ rises through zero with an ε₂ under 2, or under 5 if that zero is sharp. The strongest peak of energy loss can lie far higher. Over 8 eV ε₁ often grazes zero, so the plasmon can be many eV wide, and another zero could have counted. Its energy hasn't been tested against measurement."], "values": {"unscreened_plasma_energy_of_free_electrons_eV": 3.28, "polarisation_of_plasmon_and_onset": "none, as they are those of the mean ε", "lowest_plasmon_eV": 11.82, "interband_onset_eV": null, "reflectance_percent": {"450 nm": 30, "550 nm": 27, "633 nm": 27, "650 nm": 28}, "permittivity_at_633_nm": {"ε1": 4.9, "ε2": 6.0}, "dip_in_reflectance": {"wavelength_nm": 600, "reflectance_percent": 27}, "interband_ε2": {"0.5 eV": 1.6, "0.75 eV": 1.8, "1 eV": 4.3, "1.25 eV": 7.4, "1.5 eV": 7.6, "2 eV": 5.7, "3 eV": 7.7, "5 eV": 6.7}, "colour_CIELAB": {"L*": 59, "a*": 2, "b*": -4, "C*": 5}, "sunlight_absorbed_by_an_opaque_piece_percent": 66, "daylight_through_a_10_nm_film_percent": 54, "width_of_hyperbolic_range_eV": 0.0, "absorption_of_a_small_sphere_in_water_um2_per_um3": {"400 to 700 nm": 13, "700 to 1350 nm": 8.9}, "mean_interband_ε2_from_800_to_2500_nm": 4.7}, "structure": {"cell": {"a": 7.373, "b": 4.293, "c": 7.445, "beta": 109.65}, "sites": [["La", "2m", 0.2488, 0, 0.7522], ["La", "2n", 0.2495, 0.5, 0.2482], ["Si", "1a", 0, 0, 0], ["As", "1f", 0, 0.5, 0.5], ["S", "1e", 0.5, 0.5, 0], ["S", "1g", 0.5, 0, 0.5]], "relaxed_in": "r²SCAN+rVV10", "starting_structure": "a calculated one from the Alexandria database"}, "ground_state": {"method": "r²SCAN+rVV10", "program": "dft", "energy_above_hull_meV_per_atom": 23, "magnetic_order": "none"}, "notes_on_the_results": {"notes": ["The mean ε₁ first rises through zero at 0.88 eV, but with an ε₂ of 4.4 that is too damped to count as a plasmon. With such a loss a zero counts only if its width is under a fifth of its energy, and this one's width is 0.24 eV, which depends on the assumed damping. The lowest zero that is sharp, or has little loss, is the plasmon at 11.82 eV.", "Up to 8 eV, the mean ε₂ of the transitions between bands has 5 peaks, of which the lowest in energy and the most prominent are 7.8 at 1.4 eV, 7.7 at 3.0 eV, 7.7 at 4.4 eV and 7.5 at 7.0 eV. It is already over 1 at 0.3 eV, the lowest energy that is looked at, so no onset is given. A clear window, in which it stays under 1 just above the plasmon, is looked for only where the plasmon lies under 5 eV.", "Between 0.5 and 5 eV, a small sphere of it in water absorbs with its most prominent peak at 0.80 eV, where its cross-section for each volume is 21 μm² per μm³ and ε is −4.3 + 3.1i for the polarisation that absorbs most. By 5 eV that cross-section has risen further, to 40. The sphere's plasmon needs ε₁ near −3.5 and a small ε₂.", "From 6.96 eV to 7.37 eV, ε₁ is negative for one polarisation and positive for another, and that is the widest of several such stretches. But to count as hyperbolic it has to be larger in size than ε₂ in both, and no such range is 0.05 eV wide. Within that stretch it comes nearest at 7.06 eV, where ε is −0.60 + 7.6i along b and 0.61 + 7.3i perpendicular to the bc plane."]}, "run_times": {"this_property": ["r²SCAN+rVV10 single point with independent-particle optics (8 atoms, 250 k-points, 148 bands, k·p interpolation between the k-points): 45 s on 16 vCPUs (AMD EPYC)."]}}